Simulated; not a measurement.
{"formula": "Ba6NiPd", "space_group": "P-31c", "property": "surface energy and work function", "of": {"face": "(0 0 0 1)", "terminations": ["3 Ba, with Ni at 1.84 Å beneath it as cut", "Pd, with 3 Ba at 1.90 Å beneath it as cut"]}, "method": {"name": "r²SCAN on a slab", "program": "dft", "known_error": "In our r²SCAN tests on four faces of Fe and Ni, work functions were 0.25 to 1.0 eV too low, and Fe's mean surface energy matched measurement; other magnets' are untested."}, "notes": ["The slab was started in the crystal's magnetic order, and no other was tried at the face.", "The surface stress is rough: in our test on one face of a metal, it went from 0.8 to 1.9 N/m with the mesh and the thickness.", "The cut breaks 5.7 Ba–Pd (3.20 Å) bonds per nm², for the two new faces together.", "The slab's two sides differ, so its energy and stress are their means, and any pair of numbers is in the order of the terminations.", "The slab is bare and stoichiometric. A learned potential (PET-OMat) chose its cut and starting positions, from which r²SCAN relaxed it, with its middle held. A reconstruction may have been missed, and no other thickness was tried.", "The remaining notes are on the crystal's structure and ground state.", "r²SCAN can give a metal moments that are too large, or that the real one lacks, and can choose the wrong order."], "structure": {"cell": {"a": 7.812, "c": 14.953}, "sites": [["Ba", "12i", 0.0099, 0.3306, 0.1229], ["Ni", "2b", 0, 0, 0], ["Pd", "2c", "1/3", "2/3", 0.25]], "relaxed_in": "r²SCAN", "starting_structure": "a calculated one from the Alexandria database", "slab": {"atoms": 16, "thickness_A": 15.0, "surface_cell": {"a": 7.81, "b": 7.81, "gamma": 120.0}}}, "values": {"mean_surface_energy_J_per_m2": 0.47, "work_function_eV": [2.4, 3.08], "mean_tensile_surface_stress_averaged_over_directions_N_per_m": -0.2, "outer_atoms_move_out_from_slab_middle_A": [{"Ba": -0.09}, {"Pd": -0.54}]}, "ground_state": {"method": "r²SCAN", "program": "dft", "energy_above_hull_meV_per_atom": 38, "magnetic_order": "ferromagnetic"}, "notes_on_the_results": {"notes": ["Another cut of this face gives 0.45 J/m².", "Another cut of this face gives 0.47 J/m², as the mean of its two sides."]}, "run_times": {"this_property": ["The learned potential PET-OMat, first guess at the structure, which DFT may not use (16 atoms): 10 s on 4 vCPUs (AMD EPYC).", "The learned potential PET-OMat, screening and relaxations of candidate slabs, 3 runs (at most 96 atoms): from 41 s (1 face) to 6.5 min (14 faces) on 16 vCPUs, summing to 8.9 min.", "r²SCAN relaxation in a fixed cell, 11 runs (spin-polarised, cell with vacuum): from 2.1 min (16 atoms, 25 k-points, 4 steps) to 27 min (32 atoms, 15 k-points, 5 steps) on 16 vCPUs, summing to 2.3 h.", "r²SCAN relaxation in a fixed cell (64 atoms, 9 k-points, spin-polarised, cell with vacuum, 18 steps): 19 min on 32 vCPUs (AMD EPYC).", "r²SCAN single point, 19 runs: from 36 s (16 atoms, 245 k-points, spin-polarised) to 42 min (64 atoms, 16 k-points, spin-polarised, cell with vacuum) on 16 vCPUs, summing to 4.3 h.", "Together these used 117 vCPU-hours.", "These runs were for 8 cuts of its faces together."]}}